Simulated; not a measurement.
{"film": "W", "face": "W(110)", "precursor": "WCl6", "co_reactants": ["CH3CH2I", "H2"], "about": "A calculated cycle of thermal atomic layer deposition (ALD), in growth on one face of the film itself, so it says nothing of nucleation on another material. Its values are calculated, and use a measurement only where they say so. The precursor and the process may never have been tried, and volatility wasn't calculated. * marks an adsorbed species, (g) a gas and (s) a solid. Formulas show which atoms are joined, and no multiple bonds.", "caveat": "In rev-vdW-DF2's tests of this slab with Cl, CO and an adatom, a finer k-mesh than the energies' moved an energy of adsorption by up to 0.04 eV (2.1%), a wider cell (where the site was the same) by 0.010 eV (0.5%), and more held layers by 0.02 eV (0.8%), where the percentages are of those energies' mean size.", "series": ["Thermal ALD on W(110) with CH3CH2I and then H2, in which the metal's precursor changes", "Thermal ALD on W(110) from WCl6, in which the co-reactant changes", "Thermal ALD from WCl6 and CH3CH2I and then H2, in which the film or its face changes"], "conditions": "WCl6 at 10 Pa for 2 s, then CH3CH2I at 100 Pa for 10 s, then H2 at 100 Pa for 10 s, each followed by 5 s in vacuum.", "method": {"slab": "The slab was cut from the crystal at rev-vdW-DF2's lattice (a = 3.172 Å), and is 6.7 Å thick, with its lowest 50% of atoms held.", "dft": "Plane-wave PAW DFT in our DFT code. Each adsorbed fragment and each step was calculated alone on a slab about 11 to 14 Å wide. Learned potentials proposed poses and paths, and rev-vdW-DF2 gave the structures and the adsorbates' harmonic vibrations. r²SCAN+rVV10, optB88-vdW and RPBE are single points on those. optB88-vdW is close kin to rev-vdW-DF2, so their agreement shows little. RPBE has no dispersion, and can leave a molecule unbound on those structures, which acts as a false barrier to its landing, so its kinetics means little for bulky precursors.", "network": "The steps were listed by rule: the loss of each ligand, the scissions of small fragments, chosen transfers of H and of ligands, and the ways to volatile products. A step outside that list may be faster. A metal complex or silane that any of our cycles doses is taken only in the pose in which it lands, even where a step makes it on the face. Some have a form that is lower by 0.2 to about 2 eV, so such a step can be far too slow. A larger ligand breaks down only by the one or two routes that a rough search with the learned potential PET-MAD found easiest, and takes H in one order. That choice matters: for one Ru precursor, adding other cycles' carbon fragments cut the growth 7 to 600 times, and the precursor's own deposition thousands of times.", "rates": "Harmonic transition-state theory, on the adsorbates' own modes less a saddle's lowest, with those under 50 cm⁻¹ raised to that, and ideal gases with their full entropy. There's no tunnelling, and equivalent paths count once. Diffusion and a molecule's landing in its adsorbed state are assumed to have no barrier. An atom joins or leaves a solid, with no barrier, as a bare adatom. On a flat face a lone one usually lies well above the solid, so the last ligand may leave more easily at a real step or island. A metal atom can also do so with one of the face's O, as at a kink, and in a further run with one halogen. Either can give etching, which may or may not be real. Where DFT's layers of a compound film's own elements, or of Al or Zn, gather into islands, atoms also pass straight between those and the solids, which can speed etching as well as growth, though a step's values are a lone adatom's. Other atoms first have to leave theirs.", "simulation": "Our own mean-field rate equations, with 15 sites a nm² and nothing fitted to measurements, ran from the clean face for up to 100 cycles. Residues can go on building up for thousands, so even a growth that isn't marked as still changing may later fall, or stop. By-products never return, one with a metal, Si or B but no C or H leaves no faster than its vapour pressure in that functional allows (where it isn't also a reactant, and the calculated solids and 100 Pa of O2 can make it up; RPBE's is often many powers of ten above the others', and can give false etching), and the face keeps its structure. In a cycle, residues stay on top and block the face, and a solid that their chemical potentials favour is only noted. The precursor was also run by itself, on the steps that all its cycles on this face share, and once more with its metal's carbides, nitrides, oxides and phosphides free to grow and one atomic layer of the film within reach. Any carbon of its own can also become graphite, with no barrier, in a third such run, and in no other. In those three its own O, and its N except on a nitride, are crowded as its other fragments are. No other solid has a surface of its own, so the model can miss the growth of an oxide that ends a real window. The cycles ended sooner only where they repeated exactly, or were very slow to integrate. Any others are marked as still changing if their deposit varied by over 5% plus 0.005 atoms a nm² in the last 30, unless they swing. A swing's mean can depend on the time steps. Bare foreign adatoms that are under 1e-20 a site name no solid, unless the face also holds islands of them, or bare carbon chains. A gas whose solids weren't calculated is assumed to have another halide's vapour pressure: WI3 takes WCl3's and WI4 takes WCl4's. In rev-vdW-DF2 at 300 °C, 37 pairs of one metal's like chlorides, bromides and iodides, of which at least one was under 100 Pa, differed by a mean 0.8 powers of ten (6% of the free energy of vaporisation), and Mo's and Rh's fluorides by up to 4.", "crowding": "A fragment's binding weakens as in DFT's layers of it, or of one with the same two or more atoms other than H, and steeply beyond the densest, which a small cell can make too sharp for a large ligand. Any other, and NH3, is raised by the layer's spreading pressure times its van der Waals footprint, and if it's volatile by at most its binding. Any attraction in DFT's layers is left out, unless single atoms gather into islands. A gas with a calculated vapour pressure counts as volatile above 1e-4 Pa, a sharp switch that can itself start or stop the growth. Only this cycle's own layers lend their curves, so another cycle on this face may crowd the same fragment differently. A molecule that may lie on top of the layer takes almost no room, so one that evaporates slowly can pile up past a layer. A metal complex's saddle is raised as its reactants are, and any other by the mean of its two sides. There are no hydrogen bonds between unlike species, so NH3 and H2O are hindered too much. In 5678 of our rev-vdW-DF2 calculations of a fragment or a saddle in a layer of another, made after this rule was chosen, the mean rise was 0.52 eV, and 0.80 eV by this rule, whose mean error was 0.50 eV (77% of the rises' mean size). 40% of those layers were of O, CO, Cl or F, and 75% on pure metals. A full layer can jam, since a step's products need their whole size in it, which can give a false lack of growth. Growth can be very sensitive to those sizes: making one residue 7% smaller cut one cycle's a hundredfold, and giving fragments that differ only in H their own sizes, in place of one, moved some onsets by over 200 K, in several functionals alike. The model also assumes that H crowds only H, that bare metal atoms crowd only each other, that a co-reactant's own O, N, halogen, Si, B, Al or Zn species crowd only each other (but for O beside a halide or oxide precursor), and that all the rest crowd each other. In DFT's layers those groups do crowd each other. The assumption stands in for a real layer's defects and for reactions on top of it, so the groups' amounts can add up to more than a real face holds. One further run has a single group. Where a layer was calculated in two cells, and its lone fragment binds more strongly in the wider one than in the narrower, that gain is left out, as is any smaller repulsion."}, "checks_against_measurements": ["This model missed our pass mark against published processes (70% of each outcome right, and temperatures within 50 K, better than guessing their median and 75% in order). So did an earlier version, whose cases guided its changes. It ran at its own doses, on flat faces, and is fitted to no case, but wasn't built blind to any. Growth counted, self-limited or not, at any temperature that the paper tried, unless one foreign solid stayed favoured. The figures are rev-vdW-DF2's. Its new cases are too few for a pass. Of 6 processes that grew the metal, it grew it in 3, but all of those are just old cases with one more dose. In 6 that grew an oxide or a nitride, it grew no metal, but nothing else either. For 7 precursors, its temperatures of decomposition were a mean 219 K from the published ones (42% of the absolute temperature; +162 K with its sign), or 120 K (23%; +40 K) if their carbon can become graphite, against 85 K for guessing their median. Many of the published ones are only upper bounds, and one is disputed. On the old cases, which are no test of the changes, it grew the metal in 19 of the 24 that did (RPBE in 4, and rev-vdW-DF2 in 2 if every adsorbate crowds every other), and wrongly in 3 of the 11 that didn't. It was off by 78 K (16%; +58 K) in 18 lowest reported temperatures of growth, against 47 K for guessing, and by 267 K (50%; +255 K) in 8 of decomposition, or 126 K (24%; +37 K) with graphite, against 86 K. Temperatures outside 50 to 650 °C count as those ends, and without graphite 9 of the 15 precursors didn't decompose below 650 °C. Most of the processes that grew the metal burn the ligands of Ru, Rh or Ir, and none confirms the model's growth from a chloride, or of a silicide or an aluminide.", "The model also missed our pass mark on published processes for Co, Cu, Ni, Pt, W and four nitrides, with no silicide or aluminide among them. They were listed beforehand, but the model was then changed after runs on closely related cycles, and a few weren't calculated. In rev-vdW-DF2 it grew the metal in 13 of 15 that did (7 if every adsorbate crowds every other, and 4 in RPBE), though two of those were only a Cu precursor's own decomposition. The count stayed at 13 until more of nitrogen's steps were added, which made it 14, but that came after these results had been seen, so the gain is no test. It grew the metal in just 2 of 12 more that had been set aside as poorer tests. It grew a conducting nitride in 2 of 10 that did, and only from 450 °C. Of 28 that gave an oxide, another nitride or nothing, it wrongly grew the conductor in 11 (4 with that crowding), and nothing in 14. With O₂ or O₃ as the only co-reactant, all 12 processes of Co, Cu, Ni and W really gave oxides, but it gave the metal in 7. It was off by a mean 122 K (23% of the absolute temperature; +89 K with its sign) in 11 lowest reported temperatures of growth, most of all on the nitrides, against 79 K for guessing their median. In 11 temperatures of decomposition, many only bounds and none on Cu or Ni, it was off by 264 K (51%; +264 K), or 135 K (26%; +84 K) with graphite, against 66 K. Those figures count as 650 °C the 2 that didn't grow below that, and the 7 that didn't decompose (1 with graphite).", "Against the tabulated enthalpies of 26 whole reactions of 12 precursors (halides, carbonyls and RuO₄), for each molecule of precursor, the mean absolute error was 1.57 eV (47% of the mean size) in rev-vdW-DF2, 1.59 (47%) in r²SCAN+rVV10, 1.94 (57%) in optB88-vdW and 1.76 (52%) in RPBE. Every one was too far uphill in every method, so the methods' spread doesn't show this error. VASP repeated three of them in all but RPBE, and was a further 0.05 to 0.36 eV uphill (2% to 13% of the error). In rev-vdW-DF2, 93 differences between them of over 0.3 eV (5.1 on average) were 15% off, and 95% had the right sign. So rev-vdW-DF2 missed our pass mark (0.5 eV and 15%). For 3 that burn two precursors' ligands, the mean absolute error was 5.53 eV (8.9% of the mean size) in rev-vdW-DF2, 4.46 (7.1%) in r²SCAN+rVV10, 5.67 (9.1%) in optB88-vdW and 4.88 (7.8%) in RPBE. So rev-vdW-DF2 missed our pass mark (the same).", "Against 15 barriers of small molecules on Ru, Rh, Ir and NiAl, derived from measurements (three are those of functionals that match molecular beams, one of them RPBE), the mean absolute error was 0.41 eV (46% of the mean size) in rev-vdW-DF2, 0.50 (55%) in r²SCAN+rVV10, 0.35 (39%) in optB88-vdW and 0.16 (18%) in RPBE. On average rev-vdW-DF2 put the 7 from the gas 0.56 eV (77%) too low, the 5 splittings on the surface 0.29 eV (31%) too low and the 3 recombinations 0.28 eV (22%) too high. In rev-vdW-DF2, 29 differences between them of over 0.2 eV (0.87 on average) were 58% off, and 86% had the right sign. So rev-vdW-DF2 missed our pass mark (0.2 eV and 25%, with differences under 50% off and 85% right in sign). RPBE met it. Trends between faces are barely tested. No measured case had a halogen, a precursor or a large ligand, or was on Mo or a silicide.", "Against 9 binding energies of H, O and small molecules on Ru, Rh and Ir, derived from measurements, the mean absolute error was 0.33 eV (29% of the mean size) in rev-vdW-DF2, 0.49 (43%) in r²SCAN+rVV10, 0.33 (29%) in optB88-vdW and 0.29 (25%) in RPBE. In rev-vdW-DF2, all of them were too strong. RPBE's error is mostly that of NH₃ and two alkanes, which it binds too weakly or not at all. In rev-vdW-DF2, 7 differences between them of over 0.2 eV (0.61 on average) were 25% off, and 100% had the right sign. So rev-vdW-DF2 missed our pass mark (0.2 eV and 25%, with differences under 50% off and 85% right in sign). Trends between faces are barely tested. No measured case had a halogen, a precursor or a large ligand, or was on Mo or a compound."], "this_network": {"fragments": 41, "steps": {"with a saddle": 41, "with no saddle on their lowest proposed path": 1, "with an estimated top": 7, "dropped, since a fragment of theirs falls apart by itself": 3, "left out for want of a value": 1}, "layers": 8, "left_out": ["H2* + Cl* → HCl* + H*"]}, "how_steps_are_given": "Each functional's list is the reaction energy and the barrier (electronic, in eV), and log10 of the rate constant per second at 200, 300 and 400 °C. All are for the bare face, and count from reactants that lie apart, so crowding changes them. A rate is the constant times each reactant's coverage, and a landing's is for one site at its dose's pressure. The bonds and the prefactor are rev-vdW-DF2's, and the prefactor goes with the electronic barrier at 300 °C. The lists of fastest steps rank only scissions, chosen transfers and desorption, and not additions or most other reverse steps, which may be faster.", "cycle": {"simulation": "rev-vdW-DF2's at 400 °C", "outcome": "self-limited growth, with solid WC favoured", "its last cycle's balance for each W atom, to two figures, without traces but with side reactions, which an endless supply of gas can make huge": "38 WCl6(g) + 3.2 H2(g) → W(s) + 37 WCl5(g) + 0.13 WCl4(g) + 18 Cl2(g) + 6.6 HCl(g)", "doubt": "For its gases to leave at 400 °C, the model's crowding has to weaken their binding: WCl5's by at least 3.1 eV and Cl2's by at least 3.4 eV. On a real face they may stay, or react in another way.", "route": "One closed route along that cycle's net flows, for one unit of W. Others run beside it, so its net reaction needn't be the balance. On balance this route takes up no CH3CH2I.", "net": {"reaction": "WCl6(g) + 3 H2(g) → W(s) + 6 HCl(g)", "electronic energy, and free energy at 200, 300 and 400 °C with each gas at 1 bar, in eV": {"rev-vdW-DF2": [1.27, -0.3, -0.63, -0.95], "r²SCAN+rVV10": [1.15, -0.43, -0.75, -1.07], "optB88-vdW": [1.68, 0.11, -0.22, -0.54], "RPBE": [0.75, -0.82, -1.15, -1.47]}, "agreement": "The functionals agree on the sign at 300 °C, where they differ by up to 0.93 eV, or 135% of its mean size.", "by_other_methods": {"about": "Enthalpy at 298 K, partly from measurement. The gases and the solid's free atoms are in each method, in Gaussians, with rev-vdW-DF2's vibrations. The atoms condense by their elements' measured enthalpies of sublimation (CRC Handbook, 2000), and a compound forms from its elements in rev-vdW-DF2. It has no spin–orbit coupling, whose lowering of a heavy atom would put deposition further downhill. No rate or simulation uses it. Against the tabulated enthalpies of 12 reductions of gaseous halides and oxides by H₂, the mean absolute error was 0.46 eV (20% of the mean size) in ωB97M-V, 0.55 (23%) in ωB97M(2) and 0.35 (15%) in CCSD(T). So ωB97M-V missed our pass mark (0.5 eV and 15%). On the 26 reactions by which the slabs' methods were checked, the mean absolute error was 0.72 eV (21% of the mean size) in ωB97M-V, 0.85 (25%) in ωB97M(2) and 0.32 (9.4%) in CCSD(T). On the 3 that burn ligands, the mean absolute error was 1.68 eV (2.7% of the mean size) in ωB97M-V, 1.68 (2.7%) in ωB97M(2) and 0.32 (2.1%) in CCSD(T) (on the 1 that gave a value). No scored case had Rh or Ir.", "enthalpy_at_25_°C_eV": {"CCSD(T)": -0.17, "ωB97M-V": -0.52, "ωB97M(2)": 0.25}}}, "doses": [{"dose": "WCl6", "sum": "WCl6(g) → W(s) + 6 Cl*", "steps": [{"step": "WCl6(g) → WCl6*", "rev-vdW-DF2": [-3.15, 0.0, 3.6, 3.6, 3.5], "r²SCAN+rVV10": [-3.8, 0.0, 3.6, 3.6, 3.5], "optB88-vdW": [-3.18, 0.0, 3.6, 3.6, 3.5], "RPBE": [-1.64, 0.0, 3.6, 3.6, 3.5]}, {"step": "WCl6* → WCl4* + 2 Cl*, with no saddle by assumption", "note": "Many starts of WCl6* fell apart as they relaxed on the learned potential PET-MAD, so the simulation lets it split and rejoin with no saddle, beside any path that has one. DFT didn't test that.", "reaction_energy_eV": {"rev-vdW-DF2": -4.83, "r²SCAN+rVV10": -5.08, "optB88-vdW": -4.57, "RPBE": -3.95}}, {"step": "WCl4* → WCl3* + Cl*", "note": "In DFT further bonds parted beyond its top.", "rev-vdW-DF2": [-0.52, 0.02, 12.6, 12.6, 12.6], "r²SCAN+rVV10": [-0.58, 0.0, 12.8, 12.8, 12.8], "optB88-vdW": [-0.53, 0.03, 12.5, 12.5, 12.6], "RPBE": [-0.84, 0.07, 12.1, 12.2, 12.3], "bonds_at_the_saddle": "W–Cl 2.79 Å", "log10_prefactor": 12.8}, {"step": "WCl3* → WCl2* + Cl*", "rev-vdW-DF2": [-0.89, 0.41, 8.5, 9.3, 9.8], "r²SCAN+rVV10": [-1.0, 0.43, 8.3, 9.1, 9.6], "optB88-vdW": [-0.84, 0.41, 8.5, 9.3, 9.8], "RPBE": [-0.68, 0.56, 6.9, 7.9, 8.6], "bonds_at_the_saddle": "W–Cl 2.46 Å", "log10_prefactor": 12.8}, {"step": "WCl2* → WCl* + Cl*", "rev-vdW-DF2": [0.08, 0.74, 5.3, 6.7, 7.7], "r²SCAN+rVV10": [-0.05, 0.8, 4.7, 6.2, 7.3], "optB88-vdW": [0.09, 0.75, 5.3, 6.7, 7.7], "RPBE": [-0.1, 0.79, 4.8, 6.3, 7.3], "bonds_at_the_saddle": "W–Cl 3.09 Å", "log10_prefactor": 13.2}, {"step": "WCl* → W* + Cl*", "rev-vdW-DF2": [-0.03, 0.47, 7.5, 8.4, 9.0], "r²SCAN+rVV10": [-0.03, 0.55, 6.6, 7.6, 8.3], "optB88-vdW": [0.03, 0.49, 7.3, 8.2, 8.8], "RPBE": [0.32, 0.77, 4.3, 5.7, 6.7], "bonds_at_the_saddle": "W–Cl 2.92 Å", "log10_prefactor": 12.5}, {"step": "W* → W(s)", "reaction_energy_eV": {"rev-vdW-DF2": -1.3, "r²SCAN+rVV10": -1.36, "optB88-vdW": -1.22, "RPBE": -1.2}}]}, {"dose": "H2", "sum": "3 H2(g) + 6 Cl* → 6 HCl(g)", "steps": [{"step": "H2(g) → H2*", "times": "3", "rev-vdW-DF2": [-0.43, 0.0, 5.8, 5.7, 5.7], "r²SCAN+rVV10": [-0.58, 0.0, 5.8, 5.7, 5.7], "optB88-vdW": [-0.37, 0.0, 5.8, 5.7, 5.7], "RPBE": [-0.25, 0.0, 5.8, 5.7, 5.7]}, {"step": "H2* → 2 H*", "times": "3", "rev-vdW-DF2": [-1.03, 0.04, 13.0, 13.1, 13.0], "r²SCAN+rVV10": [-1.21, 0.02, 13.0, 13.1, 13.1], "optB88-vdW": [-1.0, 0.06, 12.9, 12.9, 12.9], "RPBE": [-1.01, 0.05, 13.0, 13.0, 13.0], "bonds_at_the_saddle": "H–H 1.05 Å", "log10_prefactor": 13.4}, {"step": "Cl* + H* → HCl*", "times": "6", "rev-vdW-DF2": [2.37, 2.38, -10.8, -6.2, -2.9], "r²SCAN+rVV10": [2.64, 2.66, -13.6, -8.5, -4.9], "optB88-vdW": [2.32, 2.33, -10.2, -5.7, -2.5], "RPBE": [2.18, 2.19, -8.7, -4.5, -1.5], "bonds_at_the_saddle": "Cl–H 1.32 Å", "log10_prefactor": 14.8}, {"step": "HCl* → HCl(g)", "times": "6", "rev-vdW-DF2": [0.34, 0.34, 10.9, 11.4, 11.7], "r²SCAN+rVV10": [0.43, 0.43, 10.0, 10.6, 11.1], "optB88-vdW": [0.35, 0.35, 10.8, 11.3, 11.6], "RPBE": [-0.07, 0.0, 13.0, 13.1, 13.1], "log10_prefactor": 14.4}]}]}, "competing_reactions": {"fastest_steps_of_each_reactant_and_ligand": {"WCl6*": [{"step": "WCl6* → WCl4* + 2 Cl*, with no saddle by assumption", "values": "as above"}, {"step": "WCl6* → WCl5* + Cl*", "rev-vdW-DF2": [-3.97, 0.14, 11.3, 11.6, 11.7], "r²SCAN+rVV10": [-4.12, 0.13, 11.4, 11.7, 11.8], "optB88-vdW": [-3.73, 0.11, 11.7, 11.9, 12.0], "RPBE": [-3.22, 0.0, 13.0, 13.1, 13.0], "bonds_at_the_saddle": "W–Cl 3.34 Å", "log10_prefactor": 12.8}, {"step": "WCl6* + H* → WCl5* + HCl*", "note": "Its top isn't a converged saddle, but is held where a learned potential's was. In DFT further bonds parted beyond its top.", "rev-vdW-DF2": [-1.59, 7.3, 8.2, 8.9], "r²SCAN+rVV10": [-1.48, 0.39, 8.5, 9.2, 9.8], "optB88-vdW": [-1.42, 0.52, 7.1, 8.1, 8.8], "RPBE": [-1.04, 0.42, 8.2, 9.0, 9.6], "log10_prefactor": 12.7}, {"step": "WCl6* → WCl6(g)", "rev-vdW-DF2": [3.15, 3.15, -17.0, -11.4, -7.4], "r²SCAN+rVV10": [3.8, 3.8, -24.0, -17.1, -12.3], "optB88-vdW": [3.18, 3.18, -17.4, -11.7, -7.7], "RPBE": [1.64, 1.64, -1.0, 1.9, 3.8], "log10_prefactor": 16.3}], "CH3CH2I*": [{"step": "CH3CH2I* → CH2CH2I* + H*", "note": "In DFT further bonds parted beyond its top.", "rev-vdW-DF2": [-0.56, 0.09, 12.1, 12.1, 12.1], "r²SCAN+rVV10": [-0.78, 0.05, 12.5, 12.4, 12.4], "optB88-vdW": [-0.41, 0.13, 11.7, 11.7, 11.8], "RPBE": [-0.17, 0.27, 10.1, 10.5, 10.7], "bonds_at_the_saddle": "C–H 1.21 Å", "log10_prefactor": 12.9}, {"step": "CH3CH2I* → C2H2* + 3 H* + I*", "note": "Its top isn't a converged saddle, but is held where a learned potential's was. In DFT further bonds parted beyond its top. No minimum was found for CH3CHI*, whose pieces stand for it.", "rev-vdW-DF2": [-4.6, 0.11, 10.9, 11.0, 11.2], "r²SCAN+rVV10": [-5.37, 0.11, 10.9, 11.0, 11.2], "optB88-vdW": [-4.3, 0.12, 10.7, 10.9, 11.0], "RPBE": [-4.12, 0.18, 10.1, 10.4, 10.6], "log10_prefactor": 12.0}, {"step": "CH3CH2I* → CH3CH2I(g)", "rev-vdW-DF2": [1.35, 1.35, 2.3, 4.6, 6.3], "r²SCAN+rVV10": [1.56, 1.56, 0.1, 2.8, 4.7], "optB88-vdW": [1.32, 1.32, 2.6, 4.9, 6.5], "RPBE": [0.52, 0.52, 11.2, 12.0, 12.5], "log10_prefactor": 16.5}], "H2*": [{"step": "H2* → 2 H*", "values": "as above"}, {"step": "H2* → H2(g)", "rev-vdW-DF2": [0.43, 0.43, 10.3, 11.0, 11.5], "r²SCAN+rVV10": [0.58, 0.58, 8.8, 9.7, 10.4], "optB88-vdW": [0.37, 0.37, 11.0, 11.5, 11.9], "RPBE": [0.25, 0.25, 12.2, 12.6, 12.8], "log10_prefactor": 14.8}]}, "the_precursor_alone": {"about": "One dose and purge of the precursor on the clean face at 400 °C, in rev-vdW-DF2's simulation.", "gases_given_off_less_taken_up_per_nm2": {"WCl6(g)": -16, "WCl5(g)": 14, "Cl2(g)": 6.8, "WCl4(g)": 0.17}, "left_on_each_nm2": {"Cl*": 10}, "doubt": "For its gases to leave at 400 °C, the model's crowding has to weaken their binding: WCl5's by at least 3.1 eV and Cl2's by at least 3.4 eV. On a real face they may stay, or react in another way.", "one_of_its_routes": "WCl6(g) → WCl5(g) + 1/2 Cl2(g)", "steps": [{"step": "WCl6(g) → WCl6*", "values": "as above"}, {"step": "WCl6* → WCl5* + Cl*", "values": "as above"}, {"step": "WCl5* → WCl5(g)", "rev-vdW-DF2": [5.7, 5.7, -41.7, -31.3, -24.0], "r²SCAN+rVV10": [6.14, 6.14, -46.4, -35.2, -27.3], "optB88-vdW": [5.54, 5.54, -40.0, -29.9, -22.8], "RPBE": [3.6, 3.6, -19.3, -12.8, -8.3], "log10_prefactor": 18.8}, {"step": "2 Cl* → Cl2(g)", "times": "1/2", "note": "No minimum was found for Cl2*, whose pieces stand for it.", "rev-vdW-DF2": [5.7, 5.7, -43.9, -33.5, -26.2], "r²SCAN+rVV10": [6.27, 6.27, -50.1, -38.6, -30.5], "optB88-vdW": [5.64, 5.64, -43.4, -33.0, -25.8], "RPBE": [4.76, 4.76, -34.0, -25.3, -19.2], "log10_prefactor": 16.6}]}, "by_thermodynamics": {"about": "Each reactant's most favourable overall reaction by itself or with the film, whatever its rate, among the calculated solids and this network's gases, by rev-vdW-DF2's free energy at 300 °C.", "WCl6": {"reaction": "W(s) + WCl6(g) → 2 WCl3(s)", "electronic energy, and free energy at 200, 300 and 400 °C with each gas at 1 bar, in eV": {"rev-vdW-DF2": [-1.17, -0.21, -0.03, 0.16], "r²SCAN+rVV10": [-1.44, -0.48, -0.29, -0.11], "optB88-vdW": [-1.47, -0.32, -0.14], "RPBE": [0.65, 1.61, 1.8, 1.98]}}, "CH3CH2I": {"reaction": "5/2 W(s) + CH3CH2I(g) → 1/2 WI2(s) + 2 WC(s) + 5/2 H2(g)", "electronic energy, and free energy at 200, 300 and 400 °C with each gas at 1 bar, in eV": {"rev-vdW-DF2": [-0.76, -1.79, -1.91, -2.02], "r²SCAN+rVV10": [-0.57, -1.6, -1.71, -1.83], "optB88-vdW": [-0.78, -1.81, -1.93, -2.04], "RPBE": [0.36, -0.67, -0.79, -0.9]}, "agreement": "The functionals agree on the sign at 300 °C, where they differ by up to 1.14 eV, or 72% of its mean size."}, "H2": "none"}, "decomposition_in_the_gas": {"method": "Single points in Gaussian bases in our DFT code, on PBE0-D3(BJ) structures, for the single steps that a search with the learned potential OrbMol-v2 found likeliest. Saddles have transition-state theory's rates, and bonds that break without one a ceiling, from rejoining at every collision. The rates are for 10 Pa of the vapour in 100 Pa of N2, and are forward ones alone, so less is lost where the products rejoin. Surfaces, chains and routes of several steps aren't counted, and can be far faster. Against 5 measured rates of silanes' and aluminium alkyls' eliminations at high pressure, the rates were off by a mean factor of 18.1 in ωB97M-V, 19.8 in PBE0-D3(BJ) and 86.0 in r²SCAN-D4. As free-energy barriers, in ωB97M-V, 8 differences between them of over 0.2 eV (0.68 on average) were 29% off, and 100% had the right sign. So ωB97M-V missed our pass mark (tenfold, with differences under 50% off and 85% right in sign). No transition metal's rate was checked, nor the slowing at low pressure. These rates aren't in the simulation.", "WCl6": {"fastest_at_400_°C": "WCl6 → WCl5 + Cl", "log10 of a ceiling on the calculated channels' forward rate per second at 200, 300 and 400 °C": {"ωB97M-V": [-2.4, 0.5, 2.3], "PBE0-D3(BJ)": [-5.5, -1.7, 0.7], "r²SCAN-D4": [-8.5, -4.0, -1.0], "ωB97M(2)": [-4.7, -1.1, 1.1], "CCSD(T)": [-3.7, -0.4, 1.6]}}, "CH3CH2I": {"fastest_at_400_°C": "CH3CH2I → C2H5 + I", "log10 of a ceiling on the calculated channels' forward rate per second at 200, 300 and 400 °C": {"ωB97M-V": [-9.1, -5.1, -2.4], "PBE0-D3(BJ)": [-9.4, -5.3, -2.5], "r²SCAN-D4": [-8.0, -4.2, -1.5], "ωB97M(2)": [-10.2, -6.0, -3.1], "CCSD(T)": [-10.0, -5.8, -3.0]}}, "H2": {"fastest_at_400_°C": "H2 → 2 H", "log10 of a ceiling on the calculated channels' forward rate per second at 200, 300 and 400 °C": {"ωB97M-V": [-39.8, -31.6, -25.8], "PBE0-D3(BJ)": [-38.0, -30.1, -24.5], "r²SCAN-D4": [-39.4, -31.3, -25.6], "ωB97M(2)": [-39.8, -31.6, -25.8], "CCSD(T)": [-40.2, -31.9, -26.1]}}}}, "simulated_growth": {"about": "Simulated every 25 °C. Growth is the metal's atoms a nm² in the last cycle, and counts from 0.15. It's unlimited, as in chemical vapour deposition, if it's over 30 or if a dose of the precursor by itself still deposits over a quarter as much after 200 to 1,900 s of it, on the shared steps, which lack any traps or routes that this cycle's add. That deposit may then still be changing, by tenfold or more. What one reactant deposits otherwise is named at about that share, and etching is a net loss of the metal. Such rates assume an endless supply of gas. Self-limited growth needn't be saturated, since the cycle may clear the residues that stop a reactant by itself. A window is where growth is self-limited, the metal's share of the deposit is within 9 at.% of the film's, the precursor doesn't go on depositing with its residues, and no foreign solid is named. One is named only if it's favoured at the end of every dose (in unlimited growth, of the precursor's), among the elements and the incomplete set of compounds, nearly all binary, that were calculated. The face also has to hold over one atom a nm² of each of its foreign elements, even if only in whole ligands, so a solid may be favoured within a window too. Of several, the one that gains most for each of its atoms is named, though another may be more stable. All four functionals put every checked deposition from a halide, a carbonyl or RuO4 too far uphill, by about half of its enthalpy's mean size, so a lack of growth, or etching, may be false even where they agree.", "doubt": "WCl5 leaves as fast as its vapour pressure in the model allows at 50 °C in optB88-vdW. That rate is an upper bound, and the pressure can be several powers of ten off, so any etching, onset or end of growth there is unsure. Up to 400 °C the film is etched as WCl5 in only some functionals (400 °C in RPBE), so that may be their error. Up to 400 °C the film is etched as WCl4 in only some functionals (375 °C in RPBE), so that may be their error. Whether rev-vdW-DF2 has a window rests on which adsorbates are assumed to crowd each other.", "rev-vdW-DF2": {"outcomes": {"50 to 100 °C": "no growth of W, with solid WCl4 favoured", "125 °C": "no growth of W, with solid WCl2 favoured", "150 to 275 °C": "no growth of W", "300 to 350 °C": "no growth of W, with solid WC favoured", "375 to 400 °C": "self-limited growth, with solid WC favoured", "425 to 650 °C": "no growth of W, with solid WC favoured"}, "°C": [100, 150, 200, 250, 300, 350, 400], "W in a cycle": [0, 0, 0, 0, 0, 0.087, 0.29], "W from the precursor alone": [0, 0, 0, 0, 0, 0, 0], "still_changing_in_the_last_cycle": "400 to 450 °C", "at_350_°C_where_the_cycles_give_no_growth": {"left_on_each_nm2": {"Cl*": 3.9, "I*": 3.6, "C2*": 3.5, "C*": 0.084}, "most_limiting_step": "Cl* + H* → HCl*, in the dose and purge of H2. Its barrier on the bare face is 2.38 eV. Made ten times faster both ways, it raises the growth a few cycles later from 0.087 to 0.34, the most of 10 tried that pile up no residue. Over the last 20 of 200 more cycles the mean growth is 0.3 with that haste, and 0.084 without."}}, "r²SCAN+rVV10": {"outcomes": {"50 to 125 °C": "no growth of W, with solid WCl4 favoured", "150 °C": "no growth of W, with solid WCl3 favoured", "175 °C": "no growth of W, with solid WCl2 favoured", "200 to 275 °C": "no growth of W", "300 to 400 °C": "no growth of W, with solid WC favoured", "425 to 450 °C": "self-limited growth, with solid WC favoured", "475 to 650 °C": "no growth of W, with solid WC favoured"}, "°C": [100, 150, 200, 250, 300, 350, 400], "W in a cycle": [0, 0, 0, 0, 0, 0, 0.091], "W from the precursor alone": [0, 0, 0, 0, 0, 0, 0], "still_changing_in_the_last_cycle": "450 to 500 °C", "at_400_°C_where_the_cycles_give_no_growth": {"left_on_each_nm2": {"Cl*": 4.1, "I*": 3.6, "C2*": 3.5}, "most_limiting_step": "Cl* + H* → HCl*, in the dose and purge of H2. Its barrier on the bare face is 2.66 eV. Made ten times faster both ways, it raises the growth a few cycles later from 0.091 to 0.33, the most of 11 tried that pile up no residue. Over the last 20 of 200 more cycles the mean growth is 0.32 with that haste, and 0.091 without."}}, "optB88-vdW": {"outcomes": {"50 to 125 °C": "no growth of W, with solid WCl4 favoured", "150 to 300 °C": "no growth of W", "325 to 350 °C": "no growth of W, with solid WC favoured", "375 to 425 °C": "self-limited growth, with solid WC favoured", "450 to 650 °C": "no growth of W, with solid WC favoured"}, "°C": [100, 150, 200, 250, 300, 350, 400], "W in a cycle": [0, 0, 0, 0, 0, 0.079, 0.36], "W from the precursor alone": [0, 0, 0, 0, 0, 0, 0], "still_changing_in_the_last_cycle": "425 to 450 °C", "at_350_°C_where_the_cycles_give_no_growth": {"left_on_each_nm2": {"Cl*": 3.8, "I*": 3.5, "C2*": 3.5, "C*": 0.12}, "most_limiting_step": "Cl* + H* → HCl*, in the dose and purge of H2. Its barrier on the bare face is 2.33 eV. Made ten times faster both ways, it raises the growth a few cycles later from 0.079 to 0.31, the most of 11 tried that pile up no residue. Over the last 20 of 200 more cycles the mean growth is 0.3 with that haste, and 0.075 without."}}, "RPBE": {"outcomes": {"50 to 100 °C": "no growth of W, with solid WCl2 favoured", "125 to 275 °C": "no growth of W", "300 to 350 °C": "self-limited growth", "375 to 650 °C": "etching, with solid WC favoured"}, "°C": [100, 150, 200, 250, 300, 350, 400], "W in a cycle": [0, 0, 0, 0, 0.33, 0.38, -0.21], "W from the precursor alone": [0, 0, 0, 0, 0, -0.012, -0.24], "still_changing_in_the_last_cycle": "375 to 425 °C", "at_275_°C_where_the_cycles_give_no_growth": {"left_on_each_nm2": {"Cl*": 6.5}, "most_limiting_step": "WCl* → W* + Cl*, in the dose and purge of WCl6. Its barrier on the bare face is 0.77 eV. Made ten times faster both ways, it raises the growth a few cycles later from 0.076 to 0.26, the most of 9 tried that pile up no residue. Over the last 20 of 200 more cycles the mean growth is 0.26 with that haste, and 0.076 without. It makes a bare adatom, which real growth may not need."}}, "rev-vdW-DF2, if every adsorbate crowds every other": {"50 to 150 °C": "no growth of W, with solid WCl4 favoured", "175 to 200 °C": "no growth of W, with solid WCl3 favoured", "225 to 375 °C": "no growth of W", "400 to 475 °C": "self-limited growth", "500 to 525 °C": "self-limited growth, with solid WC favoured", "550 to 650 °C": "no growth of W, with solid WC favoured"}, "rev-vdW-DF2, if a metal atom can join or leave the film with one halogen, as at a kink": {"50 to 100 °C": "no growth of W, with solid WCl4 favoured", "125 °C": "no growth of W, with solid WCl2 favoured", "150 to 275 °C": "no growth of W", "300 to 325 °C": "no growth of W, with solid WC favoured", "350 to 400 °C": "self-limited growth, with solid WC favoured", "425 to 650 °C": "no growth of W, with solid WC favoured"}}, "one_simulated_cycle": {"about": "Cycle 100 of rev-vdW-DF2's simulation at 400 °C, on each nm². Only the largest amounts are given.", "doses": [{"dose": "WCl6", "gases_given_off_less_taken_up": {"WCl6(g)": -11, "WCl5(g)": 11, "Cl2(g)": 5.4, "WCl4(g)": 0.038}, "left_after_its_purge": {"C2*": 5.3, "I*": 5.1, "Cl*": 2.6}}, {"dose": "CH3CH2I", "gases_given_off_less_taken_up": {"HCl(g)": 0.019, "H2(g)": 0.015, "CH3CH2I(g)": -0.01}, "left_after_its_purge": {"C2*": 5.3, "I*": 5.1, "Cl*": 2.6}}, {"dose": "H2", "gases_given_off_less_taken_up": {"HCl(g)": 1.9, "H2(g)": -0.96}, "left_after_its_purge": {"C2*": 5.2, "I*": 5.1, "Cl*": 0.7, "C*": 0.15}}], "atoms_still_piling_up_in_each_cycle": {"C": 0.019, "I": 0.0065}}, "simulated_window_up_to_400_°C": {"rev-vdW-DF2": "none", "r²SCAN+rVV10": "none", "optB88-vdW": "none", "RPBE": "300 to 350 °C", "agreement": "The functionals disagree on whether there is one.", "rev-vdW-DF2, if every adsorbate crowds every other": "400 °C", "rev-vdW-DF2, if the steps whose tops weren't found have no barrier": "none", "rev-vdW-DF2, if a metal atom can join or leave the film with one halogen, as at a kink": "none", "self-limited growth, without the window's other conditions": {"rev-vdW-DF2": "375 to 400 °C", "r²SCAN+rVV10": "none", "optB88-vdW": "375 to 400 °C", "RPBE": "300 to 350 °C"}}}